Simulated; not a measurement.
{"formula": "CaMg2Au4Ga", "space_group": "R-3m", "property": "relaxed structure and formation energy", "method": {"name": "r²SCAN", "program": "dft", "known_error": "On alloys and other crystals with few anions or none in our tests, it missed measured formation enthalpies by 0.05 eV per atom and volumes by 1.5% on average. Its competing phases and elements may have used any of our builds. Put on one zero, their energies agreed within 0.13 meV per atom in nine of ten, but about one magnetic run in fifty ended in another state."}, "notes": ["A learned potential took the relaxation's first steps, and DFT finished it. No distortion of lower symmetry was looked for, except any that an order of spins or orbitals brings, so the crystal may be unstable against one.", "The values with spin–orbit coupling rest on a further run, with no atom moved. All the others leave it out.", "The hull is built from a list of measured and predicted phases of these elements, in the same method. Most of those were relaxed by a learned potential and then loosely by DFT, which in a few left the potential's cell as it was.", "In our tests the cohesive energies of 22 transition metals missed by 0.4 eV per atom on average, and a compound carries its elements' errors in proportion.", "The states at the Fermi level are averaged over about 0.1 eV.", "A label such as Au1 counts that element's sites, in the structure's order.", "The formation energy is relative to fcc Ca, hcp Mg, fcc Au and α-Ga.", "Our list of phases has no other structure of this formula, so none was compared."], "values": {"formation_energy_eV_per_atom": -0.531, "energy_above_hull_meV_per_atom": 115, "cohesive_energy_eV_per_atom": 3.29, "band_gap_eV": 0.0, "states_at_fermi_level_per_eV_per_atom": 0.33, "unenhanced_sommerfeld_coefficient_mJ_per_K2_per_mol_of_atoms": 0.77, "density_g_per_cm3": 10.1, "volume_Å3_per_atom": 19.44, "magnetic_order": "none", "formation_energy_with_spin_orbit_eV_per_atom": -0.536, "band_gap_with_spin_orbit_eV": 0.0, "states_at_fermi_level_with_spin_orbit_per_eV_per_atom": 0.33, "dimensions_of_bonding": 3, "is_polar": false, "nearest_neighbours_Å": {"Au–Ga": 2.65, "Mg–Au": 2.75, "Ca–Au": 3.11}, "neighbours": {"Ca": "8 Au (6 at 3.11 and 2 at 3.28 Å) and 6 Mg at 3.55 Å", "Mg": "7 Au (3 at 2.75, 3 at 2.80 and 1 at 2.90 Å), 3 Ga at 3.26 Å and 3 Ca at 3.55 Å", "Au1": "4 Mg (3 at 2.80 and 1 at 2.90 Å), 3 Ga at 2.83 Å, 6 Au (3 at 3.13 and 3 at 3.30 Å) and 1 Ca at 3.28 Å", "Au2": "1 Ga at 2.65 Å, 3 Mg at 2.75 Å, 3 Ca at 3.11 Å and 3 Au at 3.13 Å", "Ga": "8 Au (2 at 2.65 and 6 at 2.83 Å) [cube]"}, "lowest_mixture_of_other_formulas": [{"formula": "MgAu", "space_group": "Pm-3m", "share_of_atoms": 0.5, "formation_energy_eV_per_atom": -0.61, "structure_is_from": "the Materials Project"}, {"formula": "CaAu2Ga", "space_group": "Pnma", "share_of_atoms": 0.5, "formation_energy_eV_per_atom": -0.683, "structure_is_from": "OQMD"}], "energy_above_that_mixture_meV_per_atom": 115}, "structure": {"cell": {"a": 4.587, "c": 25.608}, "sites": [["Ca", "3a", 0, 0, 0], ["Mg", "6c", 0, 0, 0.2412], ["Au", "6c", 0, 0, 0.1281], ["Au", "6c", 0, 0, 0.3967], ["Ga", "3b", 0, 0, 0.5]], "relaxed_in": "r²SCAN", "before_relaxation": {"source": "a calculated one from the Alexandria database", "space_group": "R-3m", "cell": {"a": 4.662, "c": 25.208}, "sites": [["Ca", "3a", 0, 0, 0], ["Mg", "6c", 0, 0, 0.2442], ["Au", "6c", 0, 0, 0.1276], ["Au", "6c", 0, 0, 0.3921], ["Ga", "3b", 0, 0, 0.5]]}}, "notes_on_the_results": {"notes": ["No lower state came from starting with parallel spins."]}, "run_times": {"relaxation_and_ground_state": ["The learned potential PET-MAD, first guess at the structure, which DFT may not use (8 atoms): 12 s on 4 vCPUs (AMD EPYC).", "r²SCAN single point, 5 runs (8 atoms): from 8 s (64 k-points, spin-polarised) to 19 s (578 k-points) on 4 vCPUs, summing to 66 s.", "r²SCAN relaxation (8 atoms, 256 k-points, 5 steps): 21 s on 4 vCPUs (Intel Xeon).", "r²SCAN single point with band energies (8 atoms, 338 k-points, bands at 154 k-points): 7 s on 16 vCPUs (AMD EPYC).", "r²SCAN single point with density of states (8 atoms, 196 k-points, 1,568-point k-mesh for the density of states): 11 s on 16 vCPUs (AMD EPYC).", "r²SCAN+SOC single point with density of states (8 atoms, 196 k-points, 1,568-point k-mesh for the density of states): 22 s on 16 vCPUs (AMD EPYC).", "Together these used 17 vCPU-minutes."]}}